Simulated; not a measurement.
{"formula": "Ba2NdMoO6", "space_group": "P-1", "property": "Bader charges", "method": {"name": "r²SCAN+U (U = 2.7 eV on Mo), with Bader's analysis of the density", "program": "our DFT code", "known_error": "In our tests on ten compounds of lanthanides with 4f in the core, our DFT code's charge on the lanthanide was 0.03 to 0.08 e higher than VASP's, and no other element's differed by more."}, "notes": ["Sites are numbered by element in the order of the structure's list, and are given only where an element's atoms differ by 0.05 e or more.", "A Bader charge is not an oxidation state: in a salt it's usually smaller, and in an alloy it also counts how the atoms share the space.", "Our own script averages the atoms' charges, and gives any maximum of the density on a bond between two like atoms of a non-metal or metalloid to those atoms.", "The remaining notes are on the crystal's structure and ground state.", "The crystal's structure is within 0.1 Å of space group C2/m.", "Nd is calculated as trivalent, with its 4f electrons held in the core, so their moment and levels are left out. Its PAW file is pslibrary's, regenerated with an added f projector that was set by agreement with VASP.", "The gap in r²SCAN+U may be too narrow, but a U on Mo or W can also open a gap in a crystal that is really a metal.", "r²SCAN+U can choose the wrong magnetic order, or give one to a crystal that really has none.", "A U can give moments to a compound with one d electron that really has none, as it does the metal SrVO₃, and VO₂, whose ions really pair."], "structure": {"cell": {"a": 6.042, "b": 6.007, "c": 6.081, "alpha": 59.7, "beta": 59.82, "gamma": 88.65}, "sites": [["Ba", "2i", 0.2591, 0.7552, 0.4929], ["Nd", "1a", 0, 0, 0], ["Mo", "1e", 0.5, 0.5, 0], ["O", "2i", 0.2177, 0.6636, 0.055], ["O", "2i", 0.3013, 0.2394, 0.4643], ["O", "2i", 0.3039, 0.2341, -0.0021]], "relaxed_in": "r²SCAN+U (U = 2.7 eV on Mo)", "starting_structure": "a measured one from the Crystallography Open Database"}, "values": {"mean_charges_e": {"Ba": 1.58, "Nd": 2.15, "Mo": 2.67, "O": -1.33}, "charges_of_unlike_sites_e": {"O1": -1.29, "O2": -1.35, "O3": -1.35}, "mean_basin_volumes_Å3": {"Ba": 23.4, "Nd": 15.9, "Mo": 9.3, "O": 14.1}}, "ground_state": {"method": "r²SCAN+U", "program": "our DFT code", "energy_above_hull_meV_per_atom": 4, "magnetic_order_without_4f_moments": "antiferromagnetic"}, "run_times": {"this_property": ["Our DFT code, r²SCAN+U single point with Bader charges (20 atoms, 126 k-points, spin-polarised): 68 s on 16 vCPUs (AMD EPYC)."]}}